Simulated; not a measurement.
{"formula": "RbUOSe2", "space_group": "P2_1/m", "property": "refractive index and optical absorption", "method": {"name": "r²SCAN+rVV10 by independent particles, moved to HSE06's gap, without excitons, local fields, phonons or spin–orbit coupling", "program": "dft", "known_error": "We have no test on magnets, and in our tests on 54 other crystals with direct gaps over 1.2 eV, it missed the refractive index measured below the gap by 3% on average."}, "notes": ["Spin–orbit coupling, which is left out, splits a partly filled f shell, and may change the gap and this spectrum markedly.", "The onsets share the error of HSE06's gap. We have no test on such magnets, and in our tests on four magnetic dioxides of actinides HSE06 missed the measured gap by 0.3 eV on average.", "The remaining notes are on the crystal's structure and ground state.", "A partly filled 5f shell has several states in r²SCAN, and a calculation can end in one that is up to 0.1 eV per atom above the lowest, with another gap and another ranking of the magnetic orders.", "The ground state's moments on uranium are the spins alone, without the orbital moments that spin–orbit coupling brings. The real moments on uranium, and their order, may be quite different, or they may vanish.", "r²SCAN puts the filled 5f levels of uranium too high and the empty ones too low, so the real gap may be much wider than r²SCAN's.", "With spin–orbit coupling a gap in r²SCAN+rVV10 is usually too narrow, so it needn't be nearer the real one than the gap without.", "r²SCAN+rVV10 can choose the wrong magnetic order, or give one to a crystal that really has none."], "caution": "Some of these results are doubtful; see the notes after them.", "structure": {"cell": {"a": 7.642, "b": 4.255, "c": 9.183, "beta": 105.4}, "sites": [["Rb", "2e", 0.1843, 0.25, 0.316], ["U", "2e", 0.3095, 0.25, 0.8244], ["O", "2e", 0.0609, 0.25, 0.7656], ["Se", "2e", 0.6605, 0.25, 0.3651], ["Se", "2e", 0.6918, 0.25, 0.9601]], "relaxed_in": "r²SCAN+rVV10", "starting_structure": "a calculated one from the Alexandria database"}, "values": {"refractive_index_at_long_wavelengths": 2.14, "electronic_permittivity": 4.6, "refractive_index_at_589_nm": 2.25, "refractive_index_at_589_nm_by_polarisation": {"at 23° from a": 2.06, "at 39° from c": 2.24, "along b": 2.44}, "birefringence_at_long_wavelengths": 0.293, "birefringence_at_589_nm": 0.378, "abbe_number": null, "onset_of_direct_absorption_at_1_per_μm_eV": 2.75, "onset_above_band_gap_eV": 0.11, "onset_of_direct_absorption_at_10_per_μm_eV": 3.66, "direct_absorption_at_589_nm_per_μm": 0, "efficiency_of_an_ideal_solar_cell_0.5_μm_thick_by_direct_absorption_percent": 3.6}, "ground_state": {"method": "r²SCAN+rVV10", "program": "dft", "energy_above_hull_meV_per_atom": 70, "magnetic_order": "antiferromagnetic"}, "notes_on_the_results": {"notes": ["Every transition is moved up by 1.65 eV, which makes the least direct gap 2.70 eV, as in HSE06. The band gap in HSE06 is 2.65 eV, and without phonons nothing is absorbed between the two.", "The transition across r²SCAN+rVV10's least direct gap is forbidden or nearly so: its Kane energy 2|p|²/m is under 0.01 eV. The first transition at that point whose mean Kane energy is 1 eV or more lies 2.84 eV higher.", "Some polarisation reaches 1 per μm at 2.72 eV, but from 2.90 to 3.21 eV none does, and only at 3.51 eV do they all. The first polarisation lies at 34° from b and the last at 26° from a, 89° apart. In between, the strongest absorption falls back to 0.00 per μm, at 3.12 eV.", "Up to 10 eV, the mean ε₂, smoothed by 0.1 eV, has peaks of 4.8 at 4.6 eV and 5.5 at 8.1 eV.", "The mean index rises by 0.0974 from 656 to 486 nm, for an Abbe number of 12.9, which doesn't count, since the crystal absorbs at or near those wavelengths.", "Sunlight (AM1.5G) offers 4.5 mA/cm² above the band gap of 2.65 eV, of which a film 500 nm thick on a mirror, with no reflection at its front, absorbs 1.7 by direct transitions. With only the radiative loss of a perfect absorber with that gap, a film's efficiency would be 3.6%. That is as uncertain as the absorption near the edge.", "The shift exceeds the gap that it corrects, so the strength of the absorption near the edge is uncertain. Where that absorption is strong, the index is uncertain too, even at long wavelengths. In a magnet one shift for all transitions is crude, and those within an ion's own shell, which colour many such crystals, are missing. With uranium, spin–orbit coupling could lower the edge by anything from almost nothing to about 1.2 eV, and no value from this spectrum is corrected for that. If p, d or f levels of uranium form a band edge, spin–orbit coupling mixes them, which can brighten a weak or forbidden transition, though not one that parity forbids, and can shrink the spread between polarisations. r²SCAN+rVV10 misplaces the f levels of uranium, so the transitions from or to them are unreliable.", "A weaker band lies below the main absorption, and the onset at 1 per μm may be either's."]}, "run_times": {"this_property": ["HSE06 single point with band energies, 2 runs (20 atoms, 18 k-points, bands at 7 k-points, spin-polarised): 17 to 18 min each on 32 vCPUs (Intel Xeon).", "PBEsol+U single point, 2 runs (20 atoms, 6 k-points, spin-polarised): 35 s to 5.0 min each on 4 vCPUs (Intel Xeon).", "PBEsol+U search for the lowest filling of the orbitals (20 atoms, 6 k-points, spin-polarised, light settings): 9.8 min on 4 vCPUs (Intel Xeon).", "r²SCAN+rVV10 single point with independent-particle optics, 2 runs (20 atoms, 72 k-points, spin-polarised): 55 s (1 k-point for the optics, 80 empty bands) and 71 min (150 empty bands, k·p interpolation between the k-points) on 16 vCPUs.", "Together these used 39 vCPU-hours."]}}